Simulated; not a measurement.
{"formula": "Tm2Ru3Ge5", "space_group": "Ibam", "property": "relaxed structure and formation energy", "method": {"name": "r²SCAN", "program": "our DFT code", "known_error": "On compounds of trivalent lanthanides with 4f in the core in our tests, it missed measured volumes by 1.5% and five formation enthalpies by 0.1 eV per atom on average. Its competing phases and elements may have used any of our builds. Put on one zero, their energies agreed within 0.13 meV per atom in nine of ten, but about one magnetic run in fifty ended in another state."}, "notes": ["A learned potential took the relaxation's first steps, and DFT finished it. No distortion of lower symmetry was looked for, except any that an order of spins or orbitals brings, so the crystal may be unstable against one.", "The hull is built from a list of measured and predicted phases of these elements, in the same method. Most of those were relaxed by a learned potential and then loosely by DFT, which in a few left the potential's cell as it was.", "The states at the Fermi level are averaged over about 0.1 eV.", "A label such as Ru1 counts that element's sites, in the structure's order.", "The formation energy is relative to hcp Tm (taken without spin, though weak 5d moments would lower that metal by about 25 meV per atom in r²SCAN with 4f frozen), hcp Ru and diamond Ge.", "Tm is calculated as trivalent, with its 4f electrons held in the core, so their moment and levels are left out. Its PAW file is pslibrary's, regenerated with an added f projector that was set by agreement with VASP.", "Holding 4f in the core leaves false steps in formation energy from one lanthanide to the next. The energy above the hull mostly cancels these steps. A frozen 4f shell overstates the lanthanides' contraction."], "values": {"formation_energy_eV_per_atom": -0.659, "energy_above_hull_meV_per_atom": 0, "band_gap_eV": 0.0, "states_at_fermi_level_per_eV_per_atom": 0.14, "unenhanced_sommerfeld_coefficient_mJ_per_K2_per_mol_of_atoms": 0.34, "density_g_per_cm3": 9.69, "volume_Å3_per_atom": 17.21, "magnetic_order_without_4f_moments": "none", "dimensions_of_bonding": 3, "is_polar": false, "nearest_neighbours_Å": {"Ru–Ge": 2.39, "Tm–Ge": 2.97}, "neighbours": {"Tm": "10 Ge at 2.97 to 3.41 Å and 4 Ru (2 at 3.14 and 2 at 3.15 Å)", "Ru1": "6 Ge (4 at 2.48 and 2 at 2.56 Å) and 2 Ru at 2.85 Å", "Ru2": "5 Ge (1 at 2.39, 2 at 2.47 and 2 at 2.49 Å) and 4 Tm (2 at 3.14 and 2 at 3.15 Å)", "Ge1": "4 Ru at 2.49 Å, 2 Ge at 2.85 Å and 4 Tm at 3.19 Å", "Ge2": "3 Ru (2 at 2.47 and 1 at 2.56 Å), 4 Ge (2 at 2.68 and 2 at 2.85 Å) and 4 Tm (2 at 3.09 and 2 at 3.26 Å)", "Ge3": "3 Ru (1 at 2.39 and 2 at 2.48 Å), 2 Ge at 2.68 Å and 4 Tm (1 at 2.97, 2 at 3.06 and 1 at 3.41 Å)"}, "shortest_distances_of_other_pairs_Å": {"Tm–Tm": 3.94}, "lowest_mixture_of_other_formulas": [{"formula": "Tm3Ru2Ge4", "space_group": "C2/m", "share_of_atoms": 0.562, "formation_energy_eV_per_atom": -0.818, "structure_is_by_analogy": true}, {"formula": "Ru2Ge3", "space_group": "Pbcn", "share_of_atoms": 0.375, "formation_energy_eV_per_atom": -0.326, "structure_is_from": "the Materials Project"}, {"formula": "TmRu2Ge2", "space_group": "I4/mmm", "share_of_atoms": 0.062, "formation_energy_eV_per_atom": -0.684, "structure_is_from": "the Materials Project"}], "energy_above_that_mixture_meV_per_atom": -34}, "structure": {"cell": {"a": 9.746, "b": 12.41, "c": 5.691}, "sites": [["Tm", "8j", 0.2306, 0.3588, 0], ["Ru", "4a", 0, 0, 0.25], ["Ru", "8j", 0.0913, 0.6482, 0], ["Ge", "4b", 0.5, 0, 0.25], ["Ge", "8g", 0, 0.2063, 0.25], ["Ge", "8j", 0.1764, 0.0872, 0]], "relaxed_in": "r²SCAN", "before_relaxation": {"source": "a calculated one from the Materials Project", "space_group": "Ibam", "cell": {"a": 9.832, "b": 12.487, "c": 5.742}, "sites": [["Tm", "8j", 0.2314, 0.3608, 0], ["Ru", "4a", 0, 0, 0.25], ["Ru", "8j", 0.0917, 0.648, 0], ["Ge", "4b", 0.5, 0, 0.25], ["Ge", "8g", 0, 0.2069, 0.25], ["Ge", "8j", 0.1762, 0.0877, 0]]}}, "notes_on_the_results": {"notes": ["Learned potentials relaxed some other structures of this formula and put them higher, and DFT didn't calculate them, so one may still be lower. The nearest is in space group P4/mnc, and is estimated to lie about 15 meV per atom higher.", "The relaxed crystal is itself among the listed phases, one from the Materials Project, and the Materials Project or the COD lists a sample in its space group.", "No lower state came from starting with parallel spins.", "It has no gap, as the valence and conduction bands overlap, by at least 0.37 eV."]}, "run_times": {"relaxation_and_ground_state": ["The learned potential PET-OMat, first guess at the structure, which DFT may not use (20 atoms): 8 s on 4 vCPUs (Intel Xeon).", "Our DFT code, r²SCAN single point, 2 runs (20 atoms): 19 s (96 k-points, light settings) and 31 s (32 k-points, spin-polarised) on 4 vCPUs (AMD EPYC).", "Our DFT code, r²SCAN single point, 3 runs (20 atoms): from 9 s (96 k-points, spin-polarised, light settings) to 21 s (288 k-points) on 16 vCPUs (AMD EPYC), summing to 44 s.", "Our DFT code, r²SCAN relaxation, 2 runs (20 atoms): 15 s (72 k-points, 5 steps) and 18 s (135 k-points, 3 steps) on 16 vCPUs (AMD EPYC).", "Our DFT code, r²SCAN single point with band energies, 4 runs (20 atoms, 144 k-points): from 13 s (bands at 14 k-points) to 1.8 min (bands at 358 k-points) on 16 vCPUs (AMD EPYC), summing to 2.8 min.", "Together these used 69 vCPU-minutes."]}}